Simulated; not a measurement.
{"formula": "KBaBiO4", "space_group": "I4mm", "property": "electric field gradients and quadrupole couplings", "method": {"name": "r²SCAN", "program": "dft", "known_error": "In our tests on 74 crystals, 83 quadrupole couplings of various elements lay typically 10% from the measured ones, and within 25% four times in five, though small ones can be far off."}, "notes": ["The gradients are for atoms at rest. Vzz is the tensor's principal value of largest size. A coupling is the size of eQVzz/h, for the isotope's tabulated quadrupole moment Q (Stone, IAEA, INDC(NDS)-0833, 2021, and for Bi arXiv:2503.19488). A site's number counts its element's sites in the structure's order. The gradients are calculated with harder PAW data than usual, which can change the gradients at elements other than Bi by about a tenth.", "Spin–orbit coupling is left out, which can move the gradients at and beside Bi. In our tests it moved some heavy elements' by next to nothing, and Bi's in Bi₂Se₃ by over half.", "The remaining notes are on the crystal's structure and ground state.", "The gap in r²SCAN is typically 20 to 30% too narrow, by our tests."], "structure": {"cell": {"a": 4.254, "c": 13.274}, "sites": [["K", "2a", 0, 0, 0], ["Ba", "2a", 0, 0, 0.2975], ["Bi", "2a", 0, 0, 0.643], ["O", "2a", 0, 0, 0.4907], ["O", "2a", 0, 0, 0.7991], ["O", "4b", 0, 0.5, 0.1553]], "relaxed_in": "r²SCAN", "starting_structure": "a calculated one from the Alexandria database"}, "values": {"sites": {"K": {"Vzz_1e21_V_per_m2": -0.37, "asymmetry": 0.0, "isotope": "39K", "quadrupole_coupling_size_MHz": 0.541, "highest_NQR_line_MHz": 0.271}, "Ba": {"Vzz_1e21_V_per_m2": -6.5, "asymmetry": 0.0, "isotope": "137Ba", "quadrupole_coupling_size_MHz": 37.1, "highest_NQR_line_MHz": 18.5}, "Bi": {"Vzz_1e21_V_per_m2": -44.2, "asymmetry": 0.0, "Vzz_axis": "along c (towards a neighbouring O)", "isotope": "209Bi", "quadrupole_coupling_size_MHz": 451, "highest_NQR_line_MHz": 75.1}, "O1": {"Vzz_1e21_V_per_m2": 14.6, "asymmetry": 0.0, "isotope": "17O", "quadrupole_coupling_size_MHz": 9.01, "highest_NQR_line_MHz": 2.7}, "O2": {"Vzz_1e21_V_per_m2": 13.3, "asymmetry": 0.0, "isotope": "17O", "quadrupole_coupling_size_MHz": 8.24, "highest_NQR_line_MHz": 2.47}, "O3": {"Vzz_1e21_V_per_m2": 12.8, "asymmetry": 0.08, "isotope": "17O", "quadrupole_coupling_size_MHz": 7.89, "highest_NQR_line_MHz": 2.37}}}, "ground_state": {"method": "r²SCAN", "program": "dft", "energy_above_hull_meV_per_atom": 0, "magnetic_order": "none"}, "notes_on_the_results": {"notes": ["By Löwdin's projections, Bi's p orbital along the axis of Vzz holds 0.58 electrons, and the two across it 0.57 each on average. These counts move charge from anions to cations, so they compare only between sites with like neighbours, and to about 0.03 electron. In our tests an imbalance of under 0.2 electron followed the gradient poorly."]}, "run_times": {"this_property": ["r²SCAN single point with electric field gradients (7 atoms, 288 k-points, 800 eV cutoff): 37 s on 4 vCPUs (Intel Xeon).", "r²SCAN single point (7 atoms, 288 k-points): 19 s on 4 vCPUs (Intel Xeon).", "Together these used 3.7 vCPU-minutes."]}}